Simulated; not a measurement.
{"formula": "FeNbF6", "space_group": "P-1", "property": "effective masses", "method": {"name": "r²SCAN+U without spin–orbit coupling or phonons, as the bare bands' conductivity masses, averaged over each edge's carriers at 300 K", "program": "The DFT code and BoltzTraP2 26.3.1"}, "notes": ["A carrier's mass is the harmonic mean over directions.", "The distance to the next band is the least at one k-point, among the states within 0.1 eV of the edge.", "A density-of-states mass is that of one band with both spins which would hold as many carriers.", "The moments are held in their order, which a real crystal may have lost at 300 K. Another order, even of nearly the same energy, can halve or double a heavy mass.", "These masses can depend strongly on the U, and with the same U two codes differed by a quarter in one of our tests. Real carriers in such a crystal may hop as small polarons, which are left out.", "Coordinates of k are in the reciprocal axes of the conventional cell.", "The remaining notes are on the crystal's structure and ground state.", "A non-collinear magnetic order, of which none was calculated, may be lower.", "r²SCAN+U can choose the wrong magnetic order, or give one to a crystal that really has none.", "With a U, an order of the d orbitals can distort a crystal far more than it really does."], "caution": "Some of these results are doubtful; see the notes after them.", "structure": {"cell": {"a": 5.168, "b": 5.205, "c": 5.568, "alpha": 63.75, "beta": 65, "gamma": 62}, "sites": [["Fe", "1a", 0, 0, 0], ["Nb", "1h", 0.5, 0.5, 0.5], ["F", "2i", 0.1435, 0.3745, 0.7379], ["F", "2i", 0.2533, 0.8702, 0.2515], ["F", "2i", 0.3665, 0.7384, 0.7497]], "relaxed_in": "r²SCAN+U (U = 2.5 eV on Fe)", "starting_structure": "a calculated one from the Materials Project"}, "values": {"electron_mass_mₑ": 9.6, "electron_masses_by_direction_mₑ": {"at 29° from c": 6.3, "at 44° from the normal to the bc plane": 8.7, "at 39° from a": 26}, "electron_density_of_states_mass_mₑ": 7.1, "effective_density_of_conduction_states_at_300_K_per_cm3": 4.8e+20, "conduction_bottom_at": "zone-boundary point k = (0.5, 0.5, 0)", "distance_to_the_next_conduction_band_of_its_spin_eV": 0.06, "distance_to_the_conduction_bottom_of_the_other_spin_eV": 0.56, "hole_mass_mₑ": 7.5, "hole_masses_by_direction_mₑ": {"at 38° from the normal to the ab plane": 3.6, "at 21° from the normal to the bc plane": 14, "at 9° from b": 19}, "hole_density_of_states_mass_mₑ": 4.4, "effective_density_of_valence_states_at_300_K_per_cm3": 2.4e+20, "valence_top_at": "zone-boundary point k = (0, 0, 0.5)", "distance_to_the_next_valence_band_of_its_spin_eV": 1.24, "distance_to_the_valence_top_of_the_other_spin_eV": "over 3"}, "ground_state": {"method": "r²SCAN+U", "program": "dft", "energy_above_hull_meV_per_atom": 2, "magnetic_order": "ferrimagnetic"}, "notes_on_the_results": {"notes": ["Holes, whose edge lies at the zone-boundary point k = (0, 0, 0.5): 3.65 mₑ at 38° from the normal to the ab plane, 13.5 at 21° from the normal to the bc plane and 18.6 at 9° from b, with a harmonic mean of 7.46. Their density-of-states mass, that of one band with both spins which would hold as many carriers as all their valleys do, is 4.45 mₑ. At the edge's own wavevector, the next band of its spin lies 1.33 eV lower. Among the states within 0.1 eV of the edge, that vertical distance falls to about 1.24 eV. The other spin's edge lies about 3.37 eV lower.", "HSE06 puts the conduction bottom at Γ, so the electrons' masses may differ from these.", "The gap of these bands, 0.66 eV, is well under HSE06's, 2.16, but HSE06 can overstate the gaps of such compounds, so either may be the nearer.", "The remaining notes are on the crystal's structure and ground state.", "The crystal's relaxation began in space group R-3 with 8 atoms in the primitive cell, and didn't keep that symmetry.", "The crystal has moments on Nb, which has no U, and in our tests on such compounds the gap in r²SCAN+U was typically a third of HSE06's."], "on_the_method": {"known_error": "We have no test on magnets or on bands as narrow as its electrons' and holes', whose masses depend strongly on the functional and the U, and whose real carriers often hop as small polarons."}}, "run_times": {"this_property": ["r²SCAN+U single point with band energies, 4 runs (8 atoms, 392 k-points, spin-polarised): from 15 s (bands at 294 k-points) to 22 s (bands at 320 k-points) on 16 vCPUs (AMD EPYC), summing to 74 s.", "BoltzTraP2, band interpolation and Boltzmann transport (8 atoms, 3 bands, 480 irreducible k-points): 7 s on 4 vCPUs (Intel Xeon).", "Together these used 20 vCPU-minutes."]}}